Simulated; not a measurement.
{"formula": "Sc4IrPt2", "space_group": "R-3m", "property": "optical response and colour of a metal", "method": {"name": "r²SCAN", "program": "dft", "known_error": "In our tests on 21 metals, its reflectance near 633 nm missed the measured one by 4 percentage points in the median, but by 19 to 28 in copper, TiN and AuAl₂, and in an earlier test by 38 in VN."}, "notes": ["The spectrum is that of independent particles, without local fields or spin–orbit coupling. The free electrons' damping isn't calculated, but taken as 0.1 eV. The transitions between bands are smeared by 0.1 eV, and their lifetimes, which would smooth peaks and dips, are left out.", "A reflectance is a flat surface's at normal incidence, and the colour is that of its mirror reflection in daylight. They and ε are means over polarisations. The film is free-standing and has that mean ε, and the sunlight is AM1.5G. The sphere is far smaller than the wavelength, and a value for a range is a mean over photon energy.", "The lowest plasmon is taken as the first energy at which ε₁ rises through zero with an ε₂ under 2, or under 5 if that zero is sharp. The strongest peak of energy loss can lie far higher. Over 8 eV ε₁ often grazes zero, so the plasmon can be many eV wide, and another zero could have counted. Its energy hasn't been tested against measurement."], "values": {"unscreened_plasma_energy_of_free_electrons_eV": 3.67, "least_unscreened_plasma_energy_over_polarisations_eV": 3.5, "polarisation_of_plasmon_and_onset": "none, as they are those of the mean ε", "lowest_plasmon_eV": 12.12, "interband_onset_eV": null, "reflectance_percent": {"450 nm": 36, "550 nm": 52, "633 nm": 55, "650 nm": 55}, "permittivity_at_633_nm": {"ε1": -2.1, "ε2": 18}, "interband_ε2": {"0.5 eV": 13, "0.75 eV": 21, "1 eV": 29, "1.25 eV": 33, "1.5 eV": 27, "2 eV": 18, "3 eV": 7.9, "5 eV": 11}, "plasmonic_quality_−ε1/ε2_at_633_nm": 0.12, "colour_CIELAB": {"L*": 77, "a*": -3, "b*": 15, "C*": 15}, "sunlight_absorbed_by_an_opaque_piece_percent": 47, "daylight_through_a_10_nm_film_percent": 30, "width_of_hyperbolic_range_eV": 0.0, "absorption_of_a_small_sphere_in_water_um2_per_um3": {"400 to 700 nm": 20, "700 to 1350 nm": 4.7}, "mean_interband_ε2_from_800_to_2500_nm": 26}, "structure": {"cell": {"a": 4.562, "c": 22.37}, "sites": [["Sc", "6c", 0, 0, 0.1257], ["Sc", "6c", 0, 0, 0.3764], ["Ir", "3a", 0, 0, 0], ["Pt", "6c", 0, 0, 0.2505]], "relaxed_in": "r²SCAN", "starting_structure": "a calculated one from the Alexandria database"}, "ground_state": {"method": "r²SCAN", "program": "dft", "energy_above_hull_meV_per_atom": 0, "magnetic_order": "none"}, "notes_on_the_results": {"notes": ["The free electrons' plasma energy is 3.67 eV (3.7 across c and 3.5 along c). The mean ε₁ first rises through zero at 0.62 eV, but with an ε₂ of 20 that is too damped to count as a plasmon. The lowest zero that is sharp, or has little loss, is the plasmon at 12.12 eV.", "Up to 8 eV, the mean ε₂ of the transitions between bands has local peaks of 33 at 1.2 eV and 15 at 4.4 eV. It is already over 1 at 0.3 eV, the lowest energy that is looked at, so no onset is given. A clear window, in which it stays under 1 just above the plasmon, is looked for only where the plasmon lies under 5 eV.", "Between 0.5 and 5 eV, a small sphere of it in water absorbs with its most prominent peak at 2.68 eV, where its cross-section for each volume is 30 μm² per μm³ and ε is −0.02 + 7.1i for the polarisation that absorbs most. By 5 eV that cross-section has risen further, to 46. The sphere's plasmon needs ε₁ near −3.5 and a small ε₂.", "From 1.36 eV to 1.69 eV, ε₁ is negative for one polarisation and positive for another, and that is the widest of several such stretches. But to count as hyperbolic it has to be larger in size than ε₂ in both, and no such range is 0.05 eV wide. Within that stretch it comes nearest at 1.42 eV, where ε is 3.2 + 29i across c and −3.9 + 33i along c."]}, "run_times": {"this_property": ["r²SCAN single point with independent-particle optics (7 atoms, 500 k-points, 124 bands, k·p interpolation between the k-points): 67 s on 4 vCPUs (AMD EPYC)."]}}